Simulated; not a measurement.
{"formula": "VF3", "space_group": "I4_1/a", "property": "band gap", "method": {"name": "HSE06, without phonons or spin–orbit coupling", "program": "dft", "known_error": "In our tests on 44 magnetic insulators of 3d metals, HSE06 missed the measured gap, mostly an edge of absorption, by 0.7 eV on average, and was usually too wide."}, "notes": ["Excitations within a partly filled d shell can absorb light far below this gap.", "The remaining notes are on the crystal's structure and ground state.", "r²SCAN+U can choose the wrong magnetic order, or give one to a crystal that really has none.", "With a U, an order of the d orbitals can distort a crystal far more than it really does."], "structure": {"origin_choice": 2, "cell": {"a": 7.322, "c": 10.391}, "sites": [["V", "8c", 0, 0, 0], ["F", "8e", 0, 0.25, 0.3107], ["F", "16f", 0.1863, 0.0622, 0.1213]], "relaxed_in": "r²SCAN+U (U = 1 eV on V)", "starting_structure": "a calculated one from the Open Quantum Materials Database"}, "values": {"band_gap_eV": 3.0, "gap_type": "direct", "valence_top_at": "Γ", "conduction_bottom_at": "Γ", "least_direct_gap_eV": 3.0, "sizes_of_the_largest_moments_within_atomic_spheres_μB": {"V": 1.54}}, "ground_state": {"method": "r²SCAN+U", "program": "dft", "energy_above_hull_meV_per_atom": 15, "band_gap_eV": 1.2, "magnetic_order": "ferromagnetic"}, "notes_on_the_results": {"notes": ["Both edges belong to the majority spin.", "The remaining notes are on the crystal's structure and ground state.", "The crystal's structure is within 0.1 Å of space group Fd-3m.", "The crystal's relaxation began in space group Fd-3m with 16 atoms in the primitive cell, and didn't keep that symmetry.", "The crystal lies 15 meV per atom above another structure of this formula, one from the Materials Project in space group R-3c."]}, "run_times": {"this_property": ["HSE06 single point with band energies (16 atoms, 3×3×3 k-mesh, bands at 4 k-points, spin-polarised): 40 s on 16 vCPUs (AMD EPYC)."]}}